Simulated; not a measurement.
{"formula": "Sc2ZrGa", "space_group": "P4/mmm", "property": "plasma frequency and Fermi velocity", "method": {"name": "r²SCAN", "program": "The DFT code and BoltzTraP2 26.3.1", "known_error": "In our tests on 28 metals, its plasma frequencies missed the measured ones by 13% in the median and were mostly too high, most of all in the magnets Fe and FeSn, at 1.7 and 2.6 times the measured."}, "notes": ["BoltzTraP2 interpolated the bands from 544 irreducible k-points. The sums over the Fermi surface are at 300 K, without spin–orbit coupling. The plasma frequency is Drude's, unscreened. All electrons are taken to have one mean free path λ, which isn't calculated. Correlations that make electrons heavier are left out."], "values": {"plasma_frequency_eV": 3.78, "rms_fermi_velocity_1e5_m_per_s": 3.78, "resistivity_times_mean_free_path_1e-16_ohm_m2": 13.7, "lowest_plasma_frequency_eV": 2.67, "highest_plasma_frequency_eV": 4.22, "resistivity_times_mean_free_path_along_best_axis_1e-16_ohm_m2": 11.2, "resistivity_times_mean_free_path_along_worst_axis_1e-16_ohm_m2": 24.8}, "structure": {"cell": {"a": 3.268, "c": 7.993}, "sites": [["Sc", "2g", 0, 0, 0.2783], ["Zr", "1c", 0.5, 0.5, 0], ["Ga", "1d", 0.5, 0.5, 0.5]], "relaxed_in": "r²SCAN", "starting_structure": "a calculated one from the Alexandria database"}, "ground_state": {"method": "r²SCAN", "program": "dft", "energy_above_hull_meV_per_atom": 75, "magnetic_order": "none"}, "notes_on_the_results": {"notes": ["The plasma frequency is 4.22 eV in the ab plane and 2.67 along c, with a root mean square of 3.78. On their own k-mesh, these sums have 0.82 states per eV and atom at the Fermi level.", "The resistivity times λ is 11.2 × 10⁻¹⁶ Ω m² in the ab plane and 24.8 along c, with a harmonic mean of 13.7."]}, "run_times": {"this_property": ["r²SCAN single point with band energies, 5 runs (4 atoms, 576 k-points): from 10 s (bands at 92 k-points) to 17 s (bands at 320 k-points) on 4 vCPUs (AMD EPYC), summing to 70 s.", "BoltzTraP2, band interpolation and Boltzmann transport, 3 runs (4 atoms, 4 bands): from 3 s (92 irreducible k-points) to 5 s (544 irreducible k-points) on 4 vCPUs (AMD EPYC), summing to 11 s.", "Together these used 5.4 vCPU-minutes."]}}